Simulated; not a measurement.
{"material": "BaZrO₃/BaZr₀.₂₅Sn₀.₇₅O₃ on BaZrO₃(001)", "family": "junctions of perovskite oxides", "design": {"substrate": "BaZrO3", "face": "001", "first": "BaZrO3", "second": "BaZr0.25Sn0.75O3"}, "junction": "BaZrO₃/BaZr₀.₂₅Sn₀.₇₅O₃ on BaZrO₃(001)", "structure": "perovskite", "substrate": "BaZrO₃", "face": "(001)", "method": {"program": "dft", "version": "0.2.0 for most permittivities and relaxations of superlattices", "settings": "PAW at 520 eV. Each layer is relaxed in r²SCAN as a strained bulk crystal. Its band edges are those of a dielectric-dependent hybrid, which is PBE0 with its share of exact exchange set once to the inverse of the layer's electronic permittivity in r²SCAN. r²SCAN adds the shifts from a finer k-mesh and from spin–orbit coupling. The potentials at the atoms of an r²SCAN superlattice line up the two layers, whose middles are held while the interfaces relax, and the barriers are the mean of its two interfaces'."}, "check_against_measurements": {"summary": "The barrier for holes was compared with five measured junctions (Schafranek et al., 2011; Treske et al., 2015; Baniecki et al., 2017; Kim et al., 2019; Hoffmann et al., 2026), which are too few for a verdict. Two of the five are photoemission values that their authors think 0.3 and 0.4 eV too small, and two more junctions were left out since laboratories disagree. Its mean error was 0.58 eV in a value, more than the measured values' mean size of 0.34 eV, and 0.43 eV in a change between two junctions, which beats predicting no change (0.73 eV) only through one of the five. Two barriers calculated as 1.1 eV were measured as 0.16 and 0.30 eV, and one calculated as −0.54 eV as 0.15 eV. HSE06, which hadn't been chosen beforehand, did better on the same five, with 0.37 eV in a value and 0.16 eV in a change. The barrier for electrons did worse than predicting no change, with a mean error of 1.2 eV on six junctions, whose values were derived from valence offsets and gaps, or from tunnelling fits that their authors call underestimates (Kim et al., 2017 and 2019; Cho et al., 2021). Alloys and the gaps are unchecked.", "properties": {"barrier for holes": {"bar": "missed, with too few cases, an error in a change of 0.43 eV, against a bar of 0.35 and 0.73 for predicting no change, and an error in a value of 0.58 eV, against a bar of 0.17", "least_change_taken_as_resolved": "0.75 eV"}}, "failed": {"barrier for electrons": "an error in a change of 0.83 eV, against a bar of 0.13 and 0.27 for predicting no change"}}, "warnings": "An alloy is one small ordered cell, the interfaces are undoped, and the atoms don't vibrate. Whether a layer could be grown, or would relax its strain, separate or take another structure, is untested. Each bulk layer keeps a centre of inversion, so a ferroelectric is calculated unpolarised. The superlattice's free planes can polarise. In five junctions with a titanate, barring their moves in the plane changed the r²SCAN line-up by up to 0.05 eV. Relaxed in the DFT code's r²SCAN, eleven alloys' lattice constants lay from 0.1% below to 0.8% above the interpolated ones, so an alloy's strains can be out by that much. Two B cations in equal amounts are in rock-salt order, whose gap may be far from a random alloy's. The layers share an AO plane at one interface and a BO₂ plane at the other, and the barriers are the mean of the two. Those planes leave no charge even where the cations' valences differ, so any electron gas is left out.", "definitions": "The barrier for electrons is the second layer's conduction edge less the first's, and that for holes is the first's valence edge less the second's. Of the four methods, the last is the result, and the only one that the check against measurements speaks of. The substrate only sets the lattice in the plane. Strain is positive under tension, against a lattice that in an alloy is interpolated linearly between calculated ones.", "barriers_from_the_first_layer_into_the_second_eV": {"r²SCAN": {"electrons": -0.82, "holes": -0.003}, "HSE06": {"electrons": -0.919, "holes": 0.082}, "dielectric-dependent hybrid": {"electrons": -0.909, "holes": 0.127}, "that hybrid with spin–orbit coupling": {"electrons": -0.878, "holes": 0.129}}, "calculated_alignment": "staggered (type II)", "layers": [{"material": "BaZrO₃", "is_an_ordered_model_of_an_alloy": false, "strains_along_the_cell_vectors_in_the_plane_percent": [0.0, 0.0], "principal_strains_in_the_plane_percent": [0.0, 0.0], "strain_along_the_growth_percent": 0.01, "mean_bonds_A": {"Zr–O": 2.103}, "mean_B_O_B_angles_degrees": {"in the plane": 179.7, "across the plane": 179.6}, "electronic_permittivity_r2scan": 4.48, "share_of_exact_exchange": 0.223, "orbitals_of_the_edges_r2scan": {"valence": {"O 2p": 1.0}, "conduction": {"Zr 4d": 1.0}}, "gap_eV": {"r²SCAN": 3.732, "HSE06": 4.691, "dielectric-dependent hybrid": 5.195, "that hybrid with spin–orbit coupling": 5.163}, "structure_before_relaxing_A": {"symbols": ["O", "O", "O", "O", "O", "O", "O", "O", "O", "O", "O", "O", "Zr", "Zr", "Zr", "Zr", "Ba", "Ba", "Ba", "Ba"], "cell": [[5.947, 0.0, 0.0], [0.0, 5.947, 0.0], [0.0, 0.0, 8.41]], "positions": [[1.338075, 1.635425, -0.210258], [4.311575, 1.338075, 0.210258], [1.635425, 4.608925, -0.210258], [4.608925, 4.311575, 0.210258], [0.297338, 0.0, 2.1025], [2.676162, 2.9735, 2.1025], [1.338075, 1.635425, 4.415258], [4.311575, 1.338075, 3.994742], [1.635425, 4.608925, 4.415258], [4.608925, 4.311575, 3.994742], [-0.297338, 0.0, 6.3075], [3.270838, 2.9735, 6.3075], [0.0, 0.0, 0.0], [2.9735, 2.9735, 0.0], [0.0, 0.0, 4.205], [2.9735, 2.9735, 4.205], [2.9735, 0.0, 2.1025], [0.0, 2.9735, 2.1025], [2.9735, 0.0, 6.3075], [0.0, 2.9735, 6.3075]]}, "structure_after_relaxing_A": {"symbols": ["O", "O", "O", "O", "O", "O", "O", "O", "O", "O", "O", "O", "Zr", "Zr", "Zr", "Zr", "Ba", "Ba", "Ba", "Ba"], "cell": [[5.947, 0.0, 0.0], [0.0, 5.947, 0.0], [0.0, 0.0, 8.410526]], "positions": [[1.486929, 1.486549, 8.405404], [4.460429, 1.486951, 0.005122], [1.486571, 4.460049, 8.405404], [4.460071, 4.460451, 0.005122], [0.007461, -0.000198, 2.102632], [2.966039, 2.973302, 2.102632], [1.486929, 1.486549, 4.210385], [4.460429, 1.486951, 4.200141], [1.486571, 4.460049, 4.210385], [4.460071, 4.460451, 4.200141], [5.939539, 0.000198, 6.307895], [2.980961, 2.973698, 6.307895], [-0.0, -0.0, 0.0], [2.9735, 2.9735, 0.0], [-0.0, -0.0, 4.205263], [2.9735, 2.9735, 4.205263], [2.973296, -0.000427, 2.102632], [0.000204, 2.973073, 2.102632], [2.973704, 0.000427, 6.307895], [-0.000204, 2.973927, 6.307895]]}}, {"material": "BaZr₀.₂₅Sn₀.₇₅O₃", "is_an_ordered_model_of_an_alloy": true, "strains_along_the_cell_vectors_in_the_plane_percent": [1.35, 1.35], "principal_strains_in_the_plane_percent": [1.35, 1.35], "strain_along_the_growth_percent": -0.83, "mean_bonds_A": {"Zr–O": 2.104, "Sn–O": 2.082}, "mean_B_O_B_angles_degrees": {"in the plane": 180.0, "across the plane": 180.0}, "electronic_permittivity_r2scan": 4.31, "share_of_exact_exchange": 0.232, "orbitals_of_the_edges_r2scan": {"valence": {"O 2p": 0.999}, "conduction": {"O 2s": 0.205, "O 2p": 0.189, "Zr 5s": 0.029, "Zr 4d": 0.006, "Sn 5s": 0.495, "Ba 5s": 0.009, "Ba 6s": 0.06}}, "gap_eV": {"r²SCAN": 2.909, "HSE06": 3.855, "dielectric-dependent hybrid": 4.413, "that hybrid with spin–orbit coupling": 4.414}, "structure_before_relaxing_A": {"symbols": ["O", "O", "O", "O", "O", "O", "O", "O", "O", "O", "O", "O", "Zr", "Sn", "Sn", "Sn", "Ba", "Ba", "Ba", "Ba"], "cell": [[5.947, 0.0, 0.0], [0.0, 5.947, 0.0], [0.0, 0.0, 8.232677]], "positions": [[1.338075, 1.635425, -0.205807], [4.311575, 1.338075, 0.205807], [1.635425, 4.608925, -0.205807], [4.608925, 4.311575, 0.205807], [0.297364, 0.0, 2.058169], [2.676136, 2.9735, 2.058169], [1.338075, 1.635425, 4.322146], [4.311575, 1.338075, 3.910531], [1.635425, 4.608925, 4.322146], [4.608925, 4.311575, 3.910531], [-0.297364, 0.0, 6.174508], [3.270864, 2.9735, 6.174508], [0.0, 0.0, 0.0], [2.9735, 2.9735, 0.0], [0.0, 0.0, 4.116338], [2.9735, 2.9735, 4.116338], [2.9735, 0.0, 2.058169], [0.0, 2.9735, 2.058169], [2.9735, 0.0, 6.174508], [0.0, 2.9735, 6.174508]]}, "structure_after_relaxing_A": {"symbols": ["O", "O", "O", "O", "O", "O", "O", "O", "O", "O", "O", "O", "Zr", "Sn", "Sn", "Sn", "Ba", "Ba", "Ba", "Ba"], "cell": [[5.947, 0.0, 0.0], [0.0, 5.947, 0.0], [0.001174, 0.002863, 8.230518]], "positions": [[1.497233, 1.498475, 8.231094], [4.451157, 1.495864, -5.1e-05], [1.497017, 4.453999, 8.230568], [4.450941, 4.451388, -0.000577], [-0.000104, 7e-06, 2.080596], [2.974332, 2.974484, 2.068096], [1.489282, 1.489402, 4.114462], [4.459711, 1.490215, 4.115303], [1.488463, 4.459649, 4.115215], [4.458892, 4.460462, 4.116055], [5.948278, 0.002856, 6.149922], [2.973842, 2.97538, 6.162421], [0.0, 0.0, -0.0], [2.9735, 2.9735, 0.0], [0.000587, 0.001432, 4.115259], [2.974087, 2.974932, 4.115259], [2.973758, 0.000966, 2.078991], [0.00049, 2.974523, 2.078811], [2.974417, 0.001897, 6.151527], [0.000684, 2.97534, 6.151707]]}}], "superlattice": {"thicknesses_A": {"BaZr₀.₂₅Sn₀.₇₅O₃": 22.6, "BaZrO₃": 27.3}, "atoms_held": [1, 3, 6, 8, 11, 14, 17, 20, 23, 26, 29, 31, 34, 36, 39, 42, 45, 48, 51, 53, 56, 59, 63, 66, 70, 73, 76, 79, 82, 85, 89, 92, 95, 98, 102, 105, 108, 111, 115, 118], "structure_before_relaxing_A": {"symbols": ["O", "O", "O", "O", "O", "O", "O", "O", "O", "O", "O", "O", "O", "O", "O", "O", "O", "O", "O", "O", "O", "O", "O", "O", "O", "O", "O", "O", "O", "O", "O", "O", "O", "Zr", "Zr", "Zr", "Sn", "Sn", "Sn", "Sn", "Sn", "Sn", "Sn", "Sn", "Ba", "Ba", "Ba", "Ba", "Ba", "Ba", "Ba", "Ba", "Ba", "Ba", "Ba", "O", "O", "O", "O", "O", "O", "O", "O", "O", "O", "O", "O", "O", "O", "O", "O", "O", "O", "O", "O", "O", "O", "O", "O", "O", "O", "O", "O", "O", "O", "O", "O", "O", "O", "O", "O", "O", "O", "O", "Zr", "Zr", "Zr", "Zr", "Zr", "Zr", "Zr", "Zr", "Zr", "Zr", "Zr", "Zr", "Zr", "Ba", "Ba", "Ba", "Ba", "Ba", "Ba", "Ba", "Ba", "Ba", "Ba", "Ba", "Ba", "Ba"], "cell": [[5.947, 0.0, 0.0], [0.0, 5.947, 0.0], [0.003228, 0.007873, 49.968134]], "positions": [[1.496059, 1.495612, 0.000576], [1.497233, 1.498475, 8.231094], [1.498407, 1.501338, 16.461612], [4.452331, 1.498727, 8.230467], [4.453505, 1.50159, 16.460985], [1.495843, 4.451136, 5e-05], [1.497017, 4.453999, 8.230568], [1.498191, 4.456862, 16.461086], [4.452115, 4.454251, 8.229941], [4.453289, 4.457114, 16.460459], [5.946896, 5.947007, 2.080596], [0.00107, 0.00287, 10.311114], [0.002244, 0.005733, 18.541632], [2.974332, 2.974484, 2.068096], [2.975506, 2.977347, 10.298614], [2.97668, 2.98021, 18.529132], [1.489282, 1.489402, 4.114462], [1.490456, 1.492265, 12.34498], [1.49163, 1.495128, 20.575498], [4.459711, 1.490215, 4.115303], [4.460885, 1.493078, 12.345821], [4.462059, 1.495941, 20.576339], [1.488463, 4.459649, 4.115215], [1.489637, 4.462512, 12.345733], [1.490811, 4.465375, 20.576251], [4.458892, 4.460462, 4.116055], [4.460066, 4.463325, 12.346573], [4.46124, 4.466188, 20.577091], [0.001278, 0.002856, 6.149922], [0.002452, 0.005719, 14.38044], [2.973842, 2.97538, 6.162421], [2.975016, 2.978243, 14.392939], [2.97619, 2.981106, 22.623457], [-0.0, -0.0, 0.0], [0.001174, 0.002863, 8.230518], [0.002348, 0.005726, 16.461036], [2.974674, 2.976363, 8.230518], [2.975848, 2.979226, 16.461036], [0.000587, 0.001432, 4.115259], [0.001761, 0.004295, 12.345777], [0.002935, 0.007158, 20.576295], [2.974087, 2.974932, 4.115259], [2.975261, 2.977795, 12.345777], [2.976435, 2.980658, 20.576295], [2.973758, 0.000966, 2.078991], [2.974932, 0.003829, 10.309509], [2.976106, 0.006692, 18.540027], [0.00049, 2.974523, 2.078811], [0.001664, 2.977386, 10.309329], [0.002838, 2.980249, 18.539847], [2.974417, 0.001897, 6.151527], [2.975591, 0.00476, 14.382045], [0.000684, 2.97534, 6.151707], [0.001858, 2.978203, 14.382225], [0.003032, 2.981066, 22.612743], [1.490157, 1.494422, 24.731434], [1.490158, 1.494422, 33.14196], [1.490157, 1.494422, 41.552486], [4.463658, 1.494824, 24.741678], [4.463658, 1.494824, 33.152204], [4.463658, 1.494824, 41.56273], [4.460429, 1.486951, 0.005122], [1.4898, 4.467922, 24.731434], [1.4898, 4.467922, 33.14196], [1.4898, 4.467922, 41.552486], [4.4633, 4.468324, 24.741678], [4.4633, 4.468324, 33.152204], [4.4633, 4.468324, 41.56273], [4.460071, 4.460451, 0.005122], [0.010689, 0.007675, 26.839188], [0.010689, 0.007675, 35.249714], [0.010689, 0.007675, 43.66024], [2.969268, 2.981175, 26.839188], [2.969268, 2.981175, 35.249714], [2.969268, 2.981175, 43.66024], [1.490158, 1.494422, 28.946941], [1.490157, 1.494422, 37.357467], [1.490158, 1.494422, 45.767993], [4.463658, 1.494824, 28.936697], [4.463658, 1.494824, 37.347223], [4.463658, 1.494824, 45.757749], [1.4898, 4.467922, 28.946941], [1.4898, 4.467922, 37.357467], [1.4898, 4.467922, 45.767993], [4.4633, 4.468324, 28.936697], [4.4633, 4.468324, 37.347223], [4.4633, 4.468324, 45.757749], [5.942768, 0.008071, 22.633925], [5.942768, 0.008071, 31.044451], [5.942768, 0.008071, 39.454977], [5.942768, 0.008071, 47.865503], [2.98419, 2.981571, 31.044451], [2.98419, 2.981571, 39.454977], [2.98419, 2.981571, 47.865503], [0.003228, 0.007873, 24.736556], [0.003228, 0.007873, 33.147082], [0.003228, 0.007873, 41.557608], [2.976728, 2.981373, 24.736556], [2.976728, 2.981373, 33.147082], [2.976728, 2.981373, 41.557608], [2.9735, 2.9735, -0.0], [0.003228, 0.007873, 28.941819], [0.003228, 0.007873, 37.352345], [0.003228, 0.007873, 45.762871], [2.976728, 2.981373, 28.941819], [2.976728, 2.981373, 37.352345], [2.976728, 2.981373, 45.762871], [2.976524, 0.007446, 26.839188], [2.976524, 0.007446, 35.249714], [2.976524, 0.007446, 43.66024], [0.003432, 2.980946, 26.839188], [0.003432, 2.980946, 35.249714], [0.003432, 2.980946, 43.66024], [2.976933, 0.0083, 22.633925], [2.976933, 0.0083, 31.044451], [2.976933, 0.0083, 39.454977], [2.976933, 0.0083, 47.865503], [0.003024, 2.9818, 31.044451], [0.003024, 2.9818, 39.454977], [5.950024, 2.9818, 47.865503]]}, "structure_after_relaxing_A": {"symbols": ["O", "O", "O", "O", "O", "O", "O", "O", "O", "O", "O", "O", "O", "O", "O", "O", "O", "O", "O", "O", "O", "O", "O", "O", "O", "O", "O", "O", "O", "O", "O", "O", "O", "Zr", "Zr", "Zr", "Sn", "Sn", "Sn", "Sn", "Sn", "Sn", "Sn", "Sn", "Ba", "Ba", "Ba", "Ba", "Ba", "Ba", "Ba", "Ba", "Ba", "Ba", "Ba", "O", "O", "O", "O", "O", "O", "O", "O", "O", "O", "O", "O", "O", "O", "O", "O", "O", "O", "O", "O", "O", "O", "O", "O", "O", "O", "O", "O", "O", "O", "O", "O", "O", "O", "O", "O", "O", "O", "O", "Zr", "Zr", "Zr", "Zr", "Zr", "Zr", "Zr", "Zr", "Zr", "Zr", "Zr", "Zr", "Zr", "Ba", "Ba", "Ba", "Ba", "Ba", "Ba", "Ba", "Ba", "Ba", "Ba", "Ba", "Ba", "Ba"], "cell": [[5.947, 0.0, 0.0], [0.0, 5.947, 0.0], [0.003228, 0.007873, 49.968134]], "positions": [[1.490393, 1.488834, -0.026742], [1.497233, 1.498475, 8.231094], [1.497794, 1.500994, 16.464889], [4.452331, 1.498727, 8.230467], [4.45298, 1.500744, 16.464817], [1.488535, 4.463854, -0.026961], [1.497017, 4.453999, 8.230568], [1.498173, 4.455989, 16.464572], [4.452115, 4.454251, 8.229941], [4.452977, 4.455867, 16.464478], [5.949624, 5.950446, 2.082377], [0.00107, 0.00287, 10.311114], [0.002386, 0.004134, 18.54845], [2.97397, 2.977349, 2.083837], [2.975506, 2.977347, 10.298614], [2.975199, 2.978203, 18.534637], [1.488194, 1.491011, 4.117413], [1.490456, 1.492265, 12.34498], [1.490014, 1.491479, 20.588236], [4.459904, 1.490871, 4.116683], [4.460885, 1.493078, 12.345821], [4.461849, 1.491814, 20.58725], [1.48805, 4.462367, 4.117759], [1.489637, 4.462512, 12.345733], [1.489472, 4.463406, 20.588607], [4.459735, 4.46282, 4.117035], [4.460066, 4.463325, 12.346573], [4.461701, 4.463769, 20.587568], [0.000956, 0.003266, 6.151731], [0.002452, 0.005719, 14.38044], [2.974428, 2.976113, 6.165605], [2.975016, 2.978243, 14.392939], [2.977168, 2.977144, 22.625758], [-0.000893, 0.003971, -0.020228], [0.001174, 0.002863, 8.230518], [0.002084, 0.00494, 16.465822], [2.974674, 2.976363, 8.230518], [2.975478, 2.978336, 16.463323], [0.000653, 0.00327, 4.115228], [0.001761, 0.004295, 12.345777], [0.002288, 0.004136, 20.589928], [2.973933, 2.976748, 4.123447], [2.975261, 2.977795, 12.345777], [2.975991, 2.977645, 20.581553], [2.97275, 0.003523, 2.0886], [2.974932, 0.003829, 10.309509], [2.975742, 0.004479, 18.546365], [-0.000874, 2.977058, 2.088606], [0.001664, 2.977386, 10.309329], [0.002306, 2.97788, 18.546371], [2.974601, 0.002934, 6.154361], [2.975591, 0.00476, 14.382045], [0.000947, 2.976511, 6.154272], [0.001858, 2.978203, 14.382225], [0.002703, 2.977888, 22.620695], [1.490132, 1.490399, 24.738954], [1.490158, 1.494422, 33.14196], [1.490426, 1.496159, 41.551037], [4.463549, 1.492192, 24.742135], [4.463658, 1.494824, 33.152204], [4.464112, 1.496047, 41.560052], [4.464139, 1.492353, -0.023924], [1.488087, 4.464196, 24.73875], [1.4898, 4.467922, 33.14196], [1.490894, 4.469966, 41.55101], [4.462092, 4.465903, 24.742022], [4.4633, 4.468324, 33.152204], [4.464356, 4.46937, 41.559984], [4.461907, 4.464442, -0.024135], [0.005562, 0.005764, 26.82957], [0.010689, 0.007675, 35.249714], [0.00945, 0.010398, 43.656542], [2.972645, 2.979369, 26.828738], [2.969268, 2.981175, 35.249714], [2.972337, 2.984022, 43.656598], [1.488777, 1.494171, 28.93998], [1.490157, 1.494422, 37.357467], [1.490949, 1.497519, 45.758792], [4.462419, 1.492967, 28.933365], [4.463658, 1.494824, 37.347223], [4.464872, 1.498574, 45.752922], [1.49012, 4.467749, 28.939979], [1.4898, 4.467922, 37.357467], [1.490238, 4.471173, 45.758878], [4.463546, 4.466471, 28.933455], [4.4633, 4.468324, 37.347223], [4.463572, 4.472135, 45.753075], [5.947868, 0.004048, 22.627867], [5.943849, 0.007603, 31.040745], [5.942768, 0.008071, 39.454977], [5.94887, 0.011988, 47.858622], [2.982384, 2.981123, 31.040526], [2.98419, 2.981571, 39.454977], [2.981252, 2.985241, 47.858873], [0.0029, 0.004694, 24.735196], [0.003228, 0.007873, 33.147082], [0.003685, 0.009224, 41.555207], [2.975928, 2.978201, 24.73204], [2.976728, 2.981373, 33.147082], [2.977471, 2.982731, 41.555734], [2.973067, 2.977499, -0.016622], [0.002392, 0.006905, 28.937088], [0.003228, 0.007873, 37.352345], [0.004136, 0.011306, 45.755348], [2.976306, 2.98042, 28.93623], [2.976728, 2.981373, 37.352345], [2.977331, 2.9848, 45.756779], [2.97619, 0.005839, 26.827701], [2.976524, 0.007446, 35.249714], [2.977683, 0.010278, 43.657223], [0.002523, 2.979339, 26.827784], [0.003432, 2.980946, 35.249714], [0.004111, 2.983789, 43.657214], [2.976207, 0.004433, 22.621026], [2.976292, 0.007517, 31.039845], [2.976933, 0.0083, 39.454977], [2.975881, 0.01156, 47.860035], [0.003043, 2.981042, 31.039863], [0.003024, 2.9818, 39.454977], [5.949308, 2.985061, 47.860039]]}}, "run_times": ["r²SCAN relaxation of a strained layer in the DFT code, 4 runs (20 atoms): 50 to 77 s each on 16 vCPUs (AMD EPYC, Intel Xeon).", "r²SCAN bands and permittivity of a strained layer in the DFT code, 2 runs (20 atoms): 113 to 222 s each on 16 vCPUs (AMD EPYC, Intel Xeon).", "r²SCAN, HSE06, dielectric-dependent hybrid and spin–orbit levels of a strained layer in the DFT code, 2 runs (20 atoms): 157 to 352 s each on 16 vCPUs (AMD EPYC, Intel Xeon).", "r²SCAN relaxation of the superlattice (120 atoms): 245 s on 16 vCPUs (Intel Xeon)."]}